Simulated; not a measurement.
{"formula": "MgNiP", "space_group": "P-62m", "property": "plasma frequency and Fermi velocity", "method": {"name": "r²SCAN", "program": "The DFT code and BoltzTraP2 26.3.1", "known_error": "In our tests on 28 metals, its plasma frequencies missed the measured ones by 13% in the median and were mostly too high, most of all in the magnets Fe and FeSn, at 1.7 and 2.6 times the measured."}, "notes": ["BoltzTraP2 interpolated the bands from 160 irreducible k-points. The sums over the Fermi surface are at 300 K, without spin–orbit coupling. The plasma frequency is Drude's, unscreened. All electrons are taken to have one mean free path λ, which isn't calculated. Correlations that make electrons heavier are left out."], "values": {"plasma_frequency_eV": 3.8, "rms_fermi_velocity_1e5_m_per_s": 4.02, "resistivity_times_mean_free_path_1e-16_ohm_m2": 15.0, "lowest_plasma_frequency_eV": 2.87, "highest_plasma_frequency_eV": 5.18, "resistivity_times_mean_free_path_along_best_axis_1e-16_ohm_m2": 8.77, "resistivity_times_mean_free_path_along_worst_axis_1e-16_ohm_m2": 23.4}, "structure": {"cell": {"a": 6.106, "c": 3.725}, "sites": [["Mg", "3f", 0.4222, 0, 0], ["Ni", "3g", 0.7606, 0, 0.5], ["P", "1a", 0, 0, 0], ["P", "2d", "1/3", "2/3", 0.5]], "relaxed_in": "r²SCAN", "starting_structure": "a calculated one from the Alexandria database"}, "ground_state": {"method": "r²SCAN", "program": "dft", "energy_above_hull_meV_per_atom": 47, "magnetic_order": "none"}, "notes_on_the_results": {"notes": ["The plasma frequency is 2.87 eV in the ab plane and 5.18 along c, with a root mean square of 3.80. On their own k-mesh, these sums have 0.46 states per eV and atom at the Fermi level.", "The resistivity times λ is 23.4 × 10⁻¹⁶ Ω m² in the ab plane and 8.77 along c, with a harmonic mean of 15.0.", "The remaining notes are on the crystal's structure and ground state.", "Another structure of this formula, one from OQMD in space group Pnma, lies 24 meV per atom below the crystal."]}, "run_times": {"this_property": ["r²SCAN single point with band energies, 2 runs (9 atoms, 539 k-points): 17 s (bands at 70 k-points) and 23 s (bands at 160 k-points) on 4 vCPUs (Intel Xeon).", "r²SCAN single point with band energies (9 atoms, 539 k-points, bands at 320 k-points): 12 s on 16 vCPUs (AMD EPYC).", "BoltzTraP2, band interpolation and Boltzmann transport, 2 runs (9 atoms, 4 bands): 4 s (70 irreducible k-points) and 4 s (160 irreducible k-points) on 4 vCPUs (Intel Xeon).", "Together these used 6.4 vCPU-minutes."]}}